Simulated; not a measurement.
{"material": "amorphous Hf₀.₆Ti₀.₄O₂ on monolayer MoSe₂", "family": "amorphous insulators on monolayer channels", "design": {"channel": "MoSe2", "host": "Hf", "guest": "Ti", "share": 0.4, "nitrogen": 0}, "what": "one periodic stack of amorphous Hf₀.₆Ti₀.₄O₂ and monolayer MoSe₂, with two interfaces", "formula": "Hf24Mo12Ti16H8O84Se24", "method": "A stack is periodic, with one perfect trigonal prismatic sheet of 12 formula units between the two faces of a film of the insulator. The film was melted and quenched alone by the learned potential PET-MAD, with every mass set to 25 u, and four hydrogens on each face, which extra anions balance (two H₂O in an oxide). Restraints kept it within 21 Å, the anions apart, and each hydrogen on an anion near its face. That potential, with D3's dispersion, laid the sheet on the film and set the stack's height. Then r²SCAN+rVV10 relaxed its atoms for up to about eight steps at Γ, and r²SCAN at one other k-point lined up the sheet and the film's middle by the potentials at their atoms. The insulator's edges are medians over 6 cells of the glass alone, which PET-MAD quenched and r²SCAN relaxed. They are from PBE0 with 1/ε∞ of exact exchange, in one snapshot of PET-MAD's zero-point and 300 K vibrations. The sheet is cut from the 2H crystal, as r²SCAN+rVV10 relaxes that. Its edges are the free sheet's in HSE06, each moved as spin–orbit coupling moves r²SCAN's. The code is our DFT code, but for the crystal, the spin–orbit shifts and the glass's ε∞, which are VASP's.", "check_against_measurements": {"summary": "This method failed its check, against 20 barriers for holes by photoemission on MoS₂ and WS₂ of one or more layers. A change of insulator was 1.31 eV off (root mean square), where 0.5 was allowed and predicting no change gives 1.28. The values were 1.0 eV off, and the worst, one each of TiO₂ and ZnO, 2.5 eV. Three changes of channel on silica were 0.95 eV off, against 0.57. Six conduction edges by internal photoemission were from 0.4 eV too low to 1.4 eV too high. These figures are from before hydrogen was tethered to the anions in the melt. The channel's gap, which the barrier for electrons subtracts, is unchecked, as are the density, the permittivity and the bonds.", "properties": {}}, "caveats": ["The barriers rest on the dipoles of the film's faces, which the potential and the assumed amount of hydrogen set, and the standard errors leave that out. The potential feels no long-range field, and nothing keeps a film unpolarised. So a stack's barriers are for the film's middle, between faces whose own can differ by 2 eV. An insulator that is grown on a sheet may meet it quite differently, and its screening of the sheet's gap isn't included.", "A stack has a gap if r²SCAN gives it over 0.3 eV at its one k-point. The others are averaged in, and the mean is unsound if they are the majority.", "By our own rule, a cell is partly crystallised if its cations' strongest Bragg peak is over half a perfect crystal's. Glassy ones have 0.15 to 0.4 of it, and some lie between.", "The hybrid's gaps of these glasses can miss those of real films by about 2 eV either way. Silica's is 9.9 eV against a measured 8.9 (Afanas'ev and Stesmans, 2000).", "The quick quench leaves defects in some films, such as molecules of water, or silicon with under four anions."], "this_stack": {"electron_barrier_ev": 1.292, "hole_barrier_ev": 2.241, "r2scan_gap_at_one_k_point_ev": 1.953}, "mean_of_all_stacks": {"electron_barrier_ev": 0.868, "hole_barrier_ev": 2.665, "percent_with_a_gap": 100.0}, "partly_crystallised": false, "strongest_bragg_peak_of_the_cations": 0.261, "closest_pair_across_without_hydrogen": {"atoms": "Se–O", "angstrom": 2.88}, "hydrogens_on_no_anion": 0, "oxygens_with_two_or_more_hydrogens": 0, "quench_ps": 13.8, "structure_from_learned_potential": {"lattice_angstrom": [[11.46, 0.0, 0.0], [-5.73, 9.924, 0.0], [0.0, 0.0, 25.099]], "sites_fractional": [["Mo", 0.1874, 0.6719, 0.0557], ["Se", 0.8537, 0.3376, 0.9906], ["Se", 0.8538, 0.3373, 0.1227], ["Mo", 0.3541, 0.0048, 0.0569], ["Se", 0.0193, 0.671, 0.9906], ["Se", 0.0209, 0.6705, 0.1223], ["Mo", 0.1882, 0.1708, 0.0574], ["Se", 0.8536, 0.8372, 0.9916], ["Se", 0.8545, 0.8382, 0.1236], ["Mo", 0.3543, 0.5033, 0.0563], ["Se", 0.0209, 0.17, 0.9923], ["Se", 0.0202, 0.1718, 0.1229], ["Mo", 0.5207, 0.8375, 0.0566], ["Se", 0.1872, 0.5037, 0.9902], ["Se", 0.1878, 0.5061, 0.121], ["Mo", 0.5206, 0.3376, 0.057], ["Se", 0.1871, 0.0042, 0.9912], ["Se", 0.1872, 0.004, 0.123], ["Mo", 0.6885, 0.67, 0.0579], ["Se", 0.3538, 0.3362, 0.991], ["Se", 0.3538, 0.338, 0.123], ["Mo", 0.8527, 0.0033, 0.0574], ["Se", 0.5237, 0.6702, 0.9924], ["Se", 0.5193, 0.67, 0.1224], ["Mo", 0.6873, 0.1709, 0.0565], ["Se", 0.3547, 0.8396, 0.9906], ["Se", 0.3535, 0.8371, 0.1224], ["Mo", 0.8531, 0.5034, 0.0568], ["Se", 0.5203, 0.1711, 0.9908], ["Se", 0.521, 0.1709, 0.1226], ["Mo", 0.0204, 0.8377, 0.0571], ["Se", 0.6869, 0.5041, 0.9911], ["Se", 0.6873, 0.5028, 0.1234], ["Mo", 0.0199, 0.3379, 0.0568], ["Se", 0.6872, 0.0037, 0.9906], ["Se", 0.686, 0.004, 0.1229], ["Hf", 0.2734, 0.4518, 0.3894], ["O", 0.9743, 0.5442, 0.7908], ["O", 0.4297, 0.175, 0.4555], ["Ti", 0.8999, 0.0338, 0.586], ["O", 0.9023, 0.2553, 0.3192], ["O", 0.0469, 0.3489, 0.4061], ["O", 0.4595, 0.5078, 0.4348], ["O", 0.8321, 0.3703, 0.4198], ["Ti", 0.4137, 0.7129, 0.7081], ["Hf", 0.0459, 0.221, 0.4825], ["O", 0.0162, 0.7121, 0.6102], ["Hf", 0.92, 0.673, 0.765], ["O", 0.8435, 0.6428, 0.4084], ["O", 0.3863, 0.97, 0.8249], ["O", 0.0644, 0.6224, 0.3943], ["Hf", 0.3087, 0.3217, 0.8068], ["O", 0.9198, 0.1904, 0.8769], ["Ti", 0.2418, 0.0856, 0.5714], ["O", 0.4318, 0.662, 0.3728], ["O", 0.8829, 0.7484, 0.6949], ["O", 0.6556, 0.678, 0.3278], ["Hf", 0.6601, 0.5948, 0.395], ["Ti", 0.3879, 0.3227, 0.6608], ["Ti", 0.2277, 0.835, 0.7778], ["O", 0.0018, 0.9299, 0.595], ["O", 0.9279, 0.0181, 0.5114], ["O", 0.816, 0.5472, 0.5539], ["Ti", 0.1421, 0.3275, 0.6274], ["O", 0.7845, 0.3151, 0.5895], ["Ti", 0.7086, 0.628, 0.6757], ["Hf", 0.0573, 0.4589, 0.7491], ["Ti", 0.5081, 0.1545, 0.8197], ["Hf", 0.5768, 0.7972, 0.3228], ["O", 0.1566, 0.1487, 0.8293], ["O", 0.5788, 0.7719, 0.5347], ["O", 0.54, 0.4734, 0.5327], ["O", 0.1552, 0.3854, 0.8006], ["O", 0.8762, 0.2634, 0.7751], ["Ti", 0.631, 0.2812, 0.4329], ["O", 0.7223, 0.9942, 0.3384], ["O", 0.3889, 0.4625, 0.8641], ["Hf", 0.8635, 0.1369, 0.7082], ["O", 0.4162, 0.8542, 0.3242], ["O", 0.11, 0.5, 0.6015], ["O", 0.0485, 0.3057, 0.6908], ["O", 0.4405, 0.2606, 0.8311], ["O", 0.5432, 0.4891, 0.6382], ["O", 0.0824, 0.8417, 0.8117], ["O", 0.5531, 0.171, 0.7493], ["O", 0.6503, 0.9465, 0.8301], ["O", 0.4455, 0.8461, 0.4377], ["Hf", 0.3792, 0.9743, 0.4747], ["Ti", 0.0815, 0.3763, 0.3054], ["Hf", 0.7059, 0.3519, 0.704], ["Hf", 0.5009, 0.5977, 0.5834], ["O", 0.1927, 0.5474, 0.3356], ["O", 0.6832, 0.7725, 0.4348], ["O", 0.8751, 0.0341, 0.7758], ["O", 0.3222, 0.45, 0.6256], ["O", 0.0078, 0.9127, 0.4148], ["O", 0.4169, 0.2328, 0.5646], ["Hf", 0.4401, 0.8157, 0.8365], ["O", 0.6275, 0.1366, 0.4022], ["O", 0.733, 0.031, 0.5777], ["O", 0.2275, 0.2959, 0.4391], ["O", 0.7547, 0.4897, 0.645], ["O", 0.3945, 0.8647, 0.7285], ["Ti", 0.8748, 0.912, 0.4493], ["Hf", 0.4803, 0.6977, 0.4629], ["Hf", 0.0261, 0.9841, 0.7935], ["O", 0.5585, 0.7843, 0.2455], ["O", 0.2564, 0.5923, 0.4437], ["O", 0.7295, 0.708, 0.6045], ["Hf", 0.0805, 0.8845, 0.6618], ["Hf", 0.0234, 0.7525, 0.4404], ["Ti", 0.7876, 0.1404, 0.8297], ["O", 0.7283, 0.1878, 0.6838], ["O", 0.4613, 0.7313, 0.6339], ["O", 0.053, 0.6211, 0.4952], ["O", 0.4866, 0.7207, 0.7819], ["O", 0.8959, 0.0269, 0.6585], ["Hf", 0.2781, 0.7272, 0.3828], ["O", 0.0109, 0.2176, 0.5766], ["O", 0.2086, 0.207, 0.637], ["O", 0.617, 0.6985, 0.7098], ["O", 0.7287, 0.5186, 0.7441], ["O", 0.9077, 0.7833, 0.4995], ["O", 0.5339, 0.2773, 0.658], ["O", 0.0673, 0.4052, 0.5017], ["O", 0.9156, 0.0822, 0.4195], ["O", 0.6597, 0.2998, 0.5076], ["Hf", 0.3832, 0.3139, 0.4867], ["O", 0.0908, 0.3926, 0.2329], ["O", 0.2014, 0.2034, 0.5256], ["O", 0.2427, 0.7117, 0.8113], ["O", 0.8358, 0.1932, 0.4842], ["O", 0.34, 0.7964, 0.5359], ["O", 0.2334, 0.8641, 0.4187], ["Ti", 0.008, 0.4742, 0.4396], ["Hf", 0.5194, 0.8905, 0.5756], ["O", 0.2046, 0.3317, 0.3259], ["O", 0.6668, 0.1892, 0.8523], ["Ti", 0.5519, 0.0333, 0.6994], ["O", 0.4982, 0.9975, 0.6347], ["O", 0.5977, 0.3954, 0.3969], ["Hf", 0.6953, 0.8386, 0.7705], ["O", 0.2362, 0.9713, 0.5206], ["O", 0.4121, 0.7004, 0.8958], ["Hf", 0.1986, 0.5921, 0.5316], ["O", 0.3661, 0.344, 0.7296], ["O", 0.3577, 0.5571, 0.5267], ["O", 0.108, 0.7605, 0.7203], ["O", 0.9247, 0.4543, 0.6906], ["O", 0.1026, 0.0047, 0.7251], ["O", 0.6594, 0.9574, 0.7179], ["O", 0.5489, 0.0415, 0.5229], ["O", 0.2571, 0.0027, 0.6314], ["Ti", 0.884, 0.7289, 0.5673], ["Hf", 0.8254, 0.1852, 0.3909], ["Ti", 0.7293, 0.1812, 0.5363], ["O", 0.8355, 0.7916, 0.7972], ["Hf", 0.9359, 0.5066, 0.6115], ["O", 0.2489, 0.5821, 0.7162], ["Hf", 0.6265, 0.3818, 0.578], ["H", 0.5945, 0.7371, 0.2262], ["H", 0.4505, 0.9497, 0.3273], ["H", 0.1803, 0.4366, 0.2182], ["H", 0.7814, 0.0388, 0.3084], ["H", 0.3962, 0.6092, 0.8875], ["H", 0.4502, 0.4513, 0.8869], ["H", 0.0932, 0.333, 0.829], ["H", 0.9338, 0.1757, 0.9139]]}, "structure_after_r2scan": {"lattice_angstrom": [[11.46, 0.0, 0.0], [-5.73, 9.924, 0.0], [0.0, 0.0, 25.099]], "sites_fractional": [["Mo", 0.2064, 0.6768, 0.0532], ["Se", 0.8721, 0.3425, 0.9878], ["Se", 0.8725, 0.3423, 0.1207], ["Mo", 0.3722, 0.0095, 0.0545], ["Se", 0.0383, 0.676, 0.9876], ["Se", 0.0399, 0.6755, 0.1201], ["Mo", 0.2063, 0.1753, 0.0545], ["Se", 0.8723, 0.8422, 0.9882], ["Se", 0.873, 0.8427, 0.121], ["Mo", 0.3727, 0.5084, 0.0535], ["Se", 0.0392, 0.1751, 0.9895], ["Se", 0.0387, 0.1761, 0.1206], ["Mo", 0.5389, 0.8423, 0.0539], ["Se", 0.2054, 0.5085, 0.9874], ["Se", 0.2073, 0.5109, 0.119], ["Mo", 0.5391, 0.3424, 0.0544], ["Se", 0.2058, 0.0089, 0.988], ["Se", 0.2056, 0.0089, 0.1209], ["Mo", 0.7072, 0.6754, 0.0549], ["Se", 0.3725, 0.341, 0.9879], ["Se", 0.3723, 0.3426, 0.1205], ["Mo", 0.8712, 0.0081, 0.0546], ["Se", 0.5422, 0.6755, 0.9888], ["Se", 0.5388, 0.6749, 0.12], ["Mo", 0.706, 0.1758, 0.0542], ["Se", 0.3734, 0.8453, 0.9878], ["Se", 0.3722, 0.842, 0.1202], ["Mo", 0.8724, 0.5085, 0.0542], ["Se", 0.5388, 0.1759, 0.9881], ["Se", 0.5395, 0.176, 0.1206], ["Mo", 0.0393, 0.8427, 0.0543], ["Se", 0.7057, 0.5089, 0.9881], ["Se", 0.7063, 0.5082, 0.1208], ["Mo", 0.0387, 0.3431, 0.0543], ["Se", 0.7053, 0.0087, 0.9878], ["Se", 0.7046, 0.0085, 0.1206], ["Hf", 0.2666, 0.4489, 0.3896], ["O", 0.9678, 0.543, 0.7913], ["O", 0.4248, 0.173, 0.4572], ["Ti", 0.8949, 0.0323, 0.5869], ["O", 0.8975, 0.2573, 0.3202], ["O", 0.0393, 0.3432, 0.4085], ["O", 0.4545, 0.5061, 0.4356], ["O", 0.8269, 0.3689, 0.4216], ["Ti", 0.4084, 0.7132, 0.7087], ["Hf", 0.0413, 0.2191, 0.4831], ["O", 0.0103, 0.7103, 0.612], ["Hf", 0.9164, 0.6738, 0.7659], ["O", 0.8396, 0.6462, 0.4093], ["O", 0.383, 0.97, 0.8258], ["O", 0.0576, 0.6202, 0.3963], ["Hf", 0.3042, 0.3201, 0.8078], ["O", 0.9221, 0.19, 0.8755], ["Ti", 0.2374, 0.0841, 0.5718], ["O", 0.4241, 0.6595, 0.3735], ["O", 0.8771, 0.7461, 0.6954], ["O", 0.6483, 0.6752, 0.3286], ["Hf", 0.6553, 0.5946, 0.3958], ["Ti", 0.3821, 0.3206, 0.6616], ["Ti", 0.2236, 0.8357, 0.7791], ["O", 0.9943, 0.9269, 0.5961], ["O", 0.9227, 0.0161, 0.5125], ["O", 0.8109, 0.5445, 0.5549], ["Ti", 0.1362, 0.3261, 0.6285], ["O", 0.7806, 0.3128, 0.5905], ["Ti", 0.7017, 0.6235, 0.6778], ["Hf", 0.052, 0.458, 0.7502], ["Ti", 0.5052, 0.1541, 0.8212], ["Hf", 0.57, 0.7942, 0.3235], ["O", 0.1535, 0.1478, 0.831], ["O", 0.574, 0.77, 0.5358], ["O", 0.5349, 0.4713, 0.5342], ["O", 0.1496, 0.3825, 0.8015], ["O", 0.8699, 0.2618, 0.7757], ["Ti", 0.6266, 0.2795, 0.434], ["O", 0.7158, 0.992, 0.3389], ["O", 0.3943, 0.4696, 0.8614], ["Hf", 0.8578, 0.1355, 0.7089], ["O", 0.4073, 0.8484, 0.3247], ["O", 0.1052, 0.4987, 0.602], ["O", 0.0427, 0.3046, 0.6919], ["O", 0.4373, 0.2604, 0.8317], ["O", 0.5371, 0.4893, 0.6412], ["O", 0.0764, 0.8392, 0.8129], ["O", 0.5493, 0.1708, 0.7507], ["O", 0.6465, 0.9446, 0.8314], ["O", 0.4402, 0.8435, 0.4384], ["Hf", 0.3739, 0.971, 0.476], ["Ti", 0.0757, 0.3764, 0.3045], ["Hf", 0.701, 0.3511, 0.7049], ["Hf", 0.4961, 0.5957, 0.5844], ["O", 0.1828, 0.5432, 0.3376], ["O", 0.6771, 0.7701, 0.4356], ["O", 0.8703, 0.0331, 0.7762], ["O", 0.317, 0.447, 0.6262], ["O", 0.009, 0.9159, 0.4185], ["O", 0.4122, 0.2308, 0.5651], ["Hf", 0.4362, 0.8148, 0.8375], ["O", 0.6233, 0.1363, 0.4026], ["O", 0.728, 0.0298, 0.5786], ["O", 0.223, 0.2948, 0.4401], ["O", 0.7483, 0.4867, 0.6456], ["O", 0.389, 0.8645, 0.7289], ["Ti", 0.8705, 0.9102, 0.4503], ["Hf", 0.4751, 0.6954, 0.4636], ["Hf", 0.0206, 0.9827, 0.796], ["O", 0.5489, 0.7813, 0.247], ["O", 0.2504, 0.5897, 0.4446], ["O", 0.7226, 0.7044, 0.6055], ["Hf", 0.0741, 0.8834, 0.6627], ["Hf", 0.019, 0.7508, 0.4425], ["Ti", 0.7844, 0.1383, 0.8305], ["O", 0.7232, 0.1874, 0.6844], ["O", 0.4569, 0.7301, 0.6348], ["O", 0.0476, 0.619, 0.4972], ["O", 0.4806, 0.7215, 0.7819], ["O", 0.8885, 0.0239, 0.6594], ["Hf", 0.272, 0.725, 0.3838], ["O", 0.0054, 0.2158, 0.5775], ["O", 0.202, 0.2052, 0.6376], ["O", 0.6137, 0.7002, 0.7109], ["O", 0.7219, 0.5183, 0.744], ["O", 0.9009, 0.7798, 0.5011], ["O", 0.5275, 0.2751, 0.659], ["O", 0.0642, 0.403, 0.503], ["O", 0.9089, 0.0783, 0.42], ["O", 0.6544, 0.2973, 0.5088], ["Hf", 0.3786, 0.3127, 0.4873], ["O", 0.0856, 0.3985, 0.2326], ["O", 0.1971, 0.2022, 0.5264], ["O", 0.2382, 0.7113, 0.8118], ["O", 0.8314, 0.1918, 0.485], ["O", 0.3359, 0.7954, 0.5364], ["O", 0.2276, 0.8608, 0.4207], ["Ti", 0.0027, 0.4715, 0.4409], ["Hf", 0.5153, 0.8884, 0.5762], ["O", 0.1968, 0.3295, 0.3263], ["O", 0.6638, 0.1875, 0.8533], ["Ti", 0.547, 0.0332, 0.7001], ["O", 0.4937, 0.9958, 0.6352], ["O", 0.5939, 0.3953, 0.3988], ["Hf", 0.6908, 0.838, 0.7713], ["O", 0.23, 0.9675, 0.5217], ["O", 0.4078, 0.6962, 0.8956], ["Hf", 0.1946, 0.5902, 0.5322], ["O", 0.3582, 0.3399, 0.7305], ["O", 0.3533, 0.5556, 0.5278], ["O", 0.1038, 0.7611, 0.7213], ["O", 0.9195, 0.4534, 0.6914], ["O", 0.0945, 0.0004, 0.7273], ["O", 0.6542, 0.9576, 0.719], ["O", 0.5446, 0.0394, 0.5236], ["O", 0.2508, 0.0026, 0.6324], ["Ti", 0.8769, 0.726, 0.5689], ["Hf", 0.821, 0.1833, 0.3915], ["Ti", 0.7249, 0.1791, 0.5375], ["O", 0.8302, 0.7904, 0.7983], ["Hf", 0.9311, 0.5051, 0.6123], ["O", 0.2428, 0.5823, 0.7169], ["Hf", 0.6215, 0.3782, 0.5785], ["H", 0.5751, 0.7319, 0.2236], ["H", 0.4363, 0.9426, 0.3209], ["H", 0.1724, 0.4489, 0.2157], ["H", 0.7691, 0.038, 0.3077], ["H", 0.3955, 0.6064, 0.8858], ["H", 0.4633, 0.4651, 0.8818], ["H", 0.0863, 0.3288, 0.8295], ["H", 0.9495, 0.179, 0.9109]]}, "definitions": "The barrier for holes is the channel's valence edge less the insulator's, and that for electrons is the insulator's conduction edge less the channel's. By our own rule, the glass's valence edge passes over one filled level for every 20 anions, which in oxides usually puts it 0.2 to 0.7 eV under the highest, and with nitrogen can put it further. Its conduction edge passes over up to as many empty levels that are spread over fewer than ten atoms.", "run_times": ["r²SCAN and HSE06 on the channel in our DFT code, 2 runs (3 to 12 atoms): 10 to 58 s each on 16 vCPUs (AMD EPYC).", "melt, quench and vibrations of the glass with PET-MAD, 6 runs (105 atoms): 1,919 to 3,175 s each on 4 vCPUs (AMD EPYC).", "r²SCAN relaxation of the glass in our DFT code, 6 runs (105 atoms): 136 to 359 s each on 16 vCPUs (AMD EPYC).", "levels of the glass in our DFT code, once with HSE06 and twice with dielectric-dependent PBE0, 6 runs (105 atoms): 445 to 846 s each on 16 vCPUs (AMD EPYC, Intel Xeon).", "melt and quench of the film with PET-MAD, 16 runs (132 atoms): 1,866 to 3,560 s each on 4 vCPUs (AMD EPYC).", "relaxation of the sheet on the film with PET-MAD and D3, 16 runs (168 atoms): 516 to 724 s each on 4 vCPUs (AMD EPYC).", "r²SCAN+rVV10 relaxation of the stack in our DFT code, 16 runs (168 atoms): 108 to 250 s each on 16 vCPUs (AMD EPYC, Intel Xeon)."]}